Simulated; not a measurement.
{"formula": "BaTa2F12", "space_group": "P1", "property": "spin–orbit splittings at the band edges", "method": {"name": "r²SCAN with spin–orbit coupling", "program": "dft", "known_error": "In our tests on 11 semiconductors with no atom heavier than tellurium, r²SCAN's split-off energies were typically 5% under the measured ones (in Carrier and Wei, arXiv:cond-mat/0403409), while its gaps are usually too narrow, and its spin splittings have had only one test against measurement (Sakano et al., arXiv:1205.3005)."}, "notes": ["The bands, and so the gap, were made self-consistent with spin–orbit coupling, with no atom moved.", "Coordinates of k are in the reciprocal axes of the conventional cell.", "The remaining notes are on the crystal's structure and ground state.", "The gap of a halide in r²SCAN is typically 25 to 35% too narrow, by our tests.", "With spin–orbit coupling a gap in r²SCAN is usually too narrow, so it needn't be nearer the real one than the gap without."], "caution": "The crystal's structure or ground state is in some doubt; see the notes after the results.", "structure": {"cell": {"a": 5.709, "b": 5.693, "c": 8.737, "alpha": 79, "beta": 85.67, "gamma": 62.99}, "sites": [["Ba", "1a", 0, 0, 0], ["Ta", "1a", 0.36, 0.2672, 0.2193], ["Ta", "1a", 0.3335, 0.4611, 0.6353], ["F", "1a", 0.0033, 0.7026, 0.552], ["F", "1a", 0.1276, 0.1259, 0.3004], ["F", "1a", 0.2295, 0.622, 0.2594], ["F", "1a", 0.1741, 0.2533, 0.7581], ["F", "1a", 0.4461, 1.0127, 0.0739], ["F", "1a", 0.2744, 0.6879, 0.7814], ["F", "1a", 0.3807, 0.239, 0.4725], ["F", "1a", 0.5485, 0.4077, 0.0588], ["F", "1a", 0.5295, 0.6024, 0.5055], ["F", "1a", 0.7087, 0.0223, 0.2817], ["F", "1a", 0.651, 0.1984, 0.7484], ["F", "1a", 1.0733, 0.4689, 0.0595]], "relaxed_in": "r²SCAN", "starting_structure": "a calculated one from the Open Quantum Materials Database"}, "values": {"r²SCAN_gap_without_the_coupling_eV": 6.42, "r²SCAN_gap_with_the_coupling_eV": 6.31, "valence_top_at": "near k = (0.04, 0.04, 0.08)", "conduction_bottom_at": "near k = (0.08, 0.12, 0.13)", "valence_spin_splitting_meV": 4, "valence_spin_splitting_coefficient_α_eV_Å": "under 0.05", "conduction_spin_splitting_meV": 19, "conduction_spin_splitting_coefficient_α_eV_Å": 0.08}, "ground_state": {"method": "r²SCAN", "program": "dft", "energy_above_hull_meV_per_atom": 25, "magnetic_order": "none"}, "notes_on_the_results": {"notes": ["Without the coupling, the conduction edge at Γ has three levels within 329 meV. With it, the second pair of levels there lies 176 meV higher than the first, and the third 388 meV higher. The closest fit to one threefold level has a split-off energy of 185 meV. That doesn't count as a value, since levels so far apart may be unrelated, and fit by chance.", "Without the coupling, the valence edge isn't a threefold level that lies clear of the other bands, so it gets no split-off energy.", "Spins at the valence edge: the band's two branches lie 3.6 meV apart. The edge lies 0.075 Å⁻¹ from Γ, where time reversal makes them meet, and 1.1 meV higher than the band there. Near Γ they have no splitting that is linear in k, or one with a coefficient under 0.05 eV Å. The fit gives about 0.032, which is too small to be resolved here.", "Spins at the conduction edge: the band's two branches lie 19 meV apart. The edge lies 0.156 Å⁻¹ from Γ, where time reversal makes them meet, and 4.2 meV lower than the band there. Near Γ they part by 2αk, with a linear coefficient α of 0.08 eV Å roughly along [1 3 1], under 0.05 roughly along [0 2 −3], and next to nothing at right angles to both. The spins keep mostly to one axis, roughly along [2 −3 −3]. Their component along it makes up 93% of their squared length, with each direction of k weighted by its splitting squared. But the spin–orbit field that splits the branches keeps less to one axis than the spins do, since they follow it more fully along some axes than along others. The field's share, which is the largest α² over the sum of α² along α's three principal axes, is 86%, and counts as the overall share. Rashba's pattern makes up 25% of the spins' squared length, with the same weights.", "The remaining notes are on the crystal's structure and ground state.", "The crystal's relaxation moved far from the starting structure."]}, "run_times": {"this_property": ["r²SCAN+SOC single point with band energies (15 atoms, 40 k-points, with a search for the band edges over many further k-points): 44 s on 16 vCPUs (AMD EPYC)."]}}